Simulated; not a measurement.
{"formula": "C2H10ClN2O2P", "space_group": "P2_1", "property": "spin–orbit splittings at the band edges", "method": {"name": "r²SCAN with spin–orbit coupling", "program": "dft", "known_error": "In our tests on 11 semiconductors with no atom heavier than tellurium, r²SCAN's split-off energies were typically 5% under the measured ones (in Carrier and Wei, arXiv:cond-mat/0403409), while its gaps are usually too narrow, and its spin splittings have had only one test against measurement (Sakano et al., arXiv:1205.3005)."}, "notes": ["The bands, and so the gap, were made self-consistent with spin–orbit coupling, with no atom moved.", "Coordinates of k are in the reciprocal axes of the conventional cell.", "The remaining notes are on the crystal's structure and ground state.", "In a crystal of molecules, the gap in r²SCAN+rVV10 was typically 35 to 45% narrower than by G₀W₀ in our tests."], "values": {"r²SCAN_gap_without_the_coupling_eV": 6.03, "r²SCAN_gap_with_the_coupling_eV": 6.02, "valence_top_at": "near k = (0.08, 0, 0.04)", "conduction_bottom_at": "Γ", "valence_spin_splitting_meV": 9, "valence_spin_splitting_coefficient_α_eV_Å": "under 0.05", "conduction_spin_splitting_meV": 0, "conduction_spin_splitting_coefficient_α_eV_Å": "under 0.05"}, "structure": {"cell": {"a": 4.925, "b": 7.549, "c": 8.3, "beta": 94.92}, "sites": [["C", "2a", 0.1198, 0, 0.2765], ["C", "2a", 0.1798, 0.3788, 0.2945], ["H", "2a", -0.0322, 0.8968, 0.2889], ["H", "2a", 0.051, 0.5555, 0.1167], ["H", "2a", 0.1105, 0.0415, 0.1505], ["H", "2a", 0.154, 0.0452, 0.7299], ["H", "2a", 0.1685, 0.8838, 0.8735], ["H", "2a", 0.2747, 0.4757, 0.3792], ["H", "2a", 0.3344, 0.3345, 0.2167], ["H", "2a", 0.3869, 0.8454, 0.4245], ["H", "2a", 0.4489, 0.8437, 0.2296], ["H", "2a", 0.4631, 0.5237, 0.6533], ["P", "2a", 0.0513, 0.19, 0.4042], ["O", "2a", 0.2206, 0.1704, 0.5629], ["O", "2a", 0.2536, 0.7087, 0.5938], ["N", "2a", 0.0411, 0.9708, 0.8062], ["N", "2a", 0.3929, 0.9239, 0.3226], ["Cl", "2a", 0.4002, 0.6797, 0.0141]], "relaxed_in": "r²SCAN+rVV10", "starting_structure": "a measured one from the Crystallography Open Database"}, "ground_state": {"method": "r²SCAN+rVV10", "program": "dft", "energy_above_hull_meV_per_atom": 89, "magnetic_order": "none"}, "notes_on_the_results": {"notes": ["Without the coupling, neither edge is a threefold level that lies clear of the other bands, so no split-off energy is given.", "Spins at the valence edge: the band's two branches lie 9.0 meV apart. The edge lies 0.114 Å⁻¹ from Γ, where time reversal makes them meet, and 3.0 meV higher than the band there. Near Γ they have no splitting that is linear in k, or one with a coefficient under 0.05 eV Å. The fit gives about 0.045, which is too small to be resolved here.", "Spins at the conduction edge: the band's two branches lie within 1 meV of each other. Near Γ they have no splitting that is linear in k, or one with a coefficient under 0.05 eV Å."]}, "run_times": {"this_property": ["r²SCAN single point (36 atoms, 36 k-points): 11 s on 4 vCPUs (AMD EPYC).", "r²SCAN single point (36 atoms, 128 k-points): 12 s on 16 vCPUs (AMD EPYC).", "r²SCAN single point with band energies, 3 runs (36 atoms, 36 k-points): from 8 s (bands at 16 k-points) to 18 s (bands at 91 k-points) on 16 vCPUs (AMD EPYC), summing to 34 s.", "r²SCAN+SOC single point with band energies (36 atoms, 36 k-points, with a search for the band edges over many further k-points): 61 s on 16 vCPUs (AMD EPYC).", "Together these used 29 vCPU-minutes."]}}